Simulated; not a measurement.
{"title": "A matched pair for the selective deposition of Mo: MoCl₅, with BuSH as the inhibitor, on O-covered Mo and on SiO₂", "precursor": "MoCl₅ [molybdenum pentachloride]", "inhibitor": "BuSH [butanethiol]", "series": ["Selective deposition: MoCl₅ [molybdenum pentachloride], after BuSH [butanethiol], on two surfaces. The first is each member in turn, and the second is amorphous SiO₂ with 4.1 OH per nm²"], "method": "Plane-wave PAW DFT, on periodic slabs. Learned potentials quenched any glass and proposed the poses and paths, and r²SCAN+rVV10 refined the lowest, so it gives the structures, bond lengths and charges. The other functionals' energies are single points on those structures, with hybrids only where the slab has a gap. A lower pose or path may exist, and only a few sorts of first reaction were searched. On a layer those were up to three sorts at what is left of the surface, and one attack on the inhibitor.", "known_errors": "Such calculations failed our test of whether they predict a measured selectivity. A kinetic rule, which we fixed beforehand, turned their energies into a call of growth on one surface, on the other, or with no selectivity. It was right for 22 of 50 published cases (44%), where always saying “no selectivity” is right for 25. Of the 25 selective cases it got 6 and had 3 backwards, and it called 9 of the other 25 selective. Where all the functionals agreed it was right for 19 of 38. On 24 further cases it got 11, as does that same guess. This tests the slabs, the energies and that rule together, and says nothing of any one energy's accuracy. The simpler comparisons of rates that are given here weren't tested themselves, and neither they nor the methods' agreement should be read as a forecast of whether or where a film grows. Each surface is one small, ideal patch, which is taken to stay as it is. A rate is that of the most reactive site that was found, however scarce, so a face with few such sites can seem as reactive as one with many. Steps, grain boundaries, dirt, later reactions, the precursor's decomposition in the gas and the growth of nuclei are left out, so a ratio of first steps' rates isn't a film's selectivity. This method's transition states missed our check against measurements: r²SCAN+rVV10 put 18 of 19, mostly of small molecules on silicon and metals, lower against the gas than experiments do, and was off by 0.38 eV on average (76% of their mean size, or 3.7 decades in a rate at 250 °C), and rev-vdW-DF2 by 0.30 eV (59%). A second check judged r²SCAN+rVV10's mean errors by pass marks that we fixed beforehand. Its measurements are mostly of small molecules, and its desorptions mostly of weakly bound ones, near 200 K. The 55 free-energy barriers to desorption from metals were 22% off, mostly too high, which passes, but is no better than guessing one value for all (rev-vdW-DF2 was 30% off, mostly too low, and misses). Without Au and Ag r²SCAN+rVV10's error is 32%, which would miss. The 31 on bare oxides and graphite were 18% off, which passes (rev-vdW-DF2 was 29% off, and misses). The 20 prefactors of desorption were 1.5 decades off, mostly too high, which only just passes, but is no better than guessing one value for all. The 16 free-energy barriers to a first reaction on metals were 26% off, mostly too low, which misses (rev-vdW-DF2 was 26% off, mostly too low, and misses). The 14 free-energy barriers to a layer's decomposition on metals were 51% off, mostly too high, which misses, and is no better than guessing one value for all (rev-vdW-DF2 was 50% off, and misses). The worst was four times too high, in a perfect layer that left its fragments no free site, and 3 more layers gave no value. The 10 chances that a precursor reacts at a collision were 4.2 decades off, too high in 8, which misses, and is no better than guessing one value for all (rev-vdW-DF2 was 4.0 decades off, too high in 8, and misses). About half of those references are our estimates from the dose that saturates a face, whereas the calculation is for its best site. The 12 chances that H₂ or CH₄ reacts at a collision with a metal were 1.6 decades off, too high in 12, which passes (rev-vdW-DF2 was 1.0 decades off, too high in 10, and passes). The 43 full layers' densities were 27% off, which misses. On metals the outcome was right for 42 of 43 molecules that react on heating, and 18 of 27 that leave whole, which misses. Another 5 of its slowest cases hadn't ended. No rate was checked for a precursor of Mo, Ru or Hf, on a native oxide, or for any precursor on a layer. The SiO₂ slab isn't in its lowest form. The values here count from the slab as it was prepared, unless they say otherwise.", "definitions": "Energies are electronic ones, in eV, with no zero-point term. A binding energy, a top and a reaction energy count from the surface and the molecule apart, and are negative where they lie lower. A reaction's top is its highest saddle, or what stands in for one, and its products may lie higher still. Its barrier is that top above the whole molecule's bound state, as it's given. No barrier was searched between that state and the gas or a path's start, so the desorption barrier is taken as the binding's size. A reaction's values are those of the site where its path was followed, and its product may lie lower at another. A table of the fastest reaction's rates takes each method's own fastest at each temperature. But on a layer each reaction's way in from the gas was followed too, and gives the top where it's the harder step. A layer's loss counts from the intact layer, with any co-reactant apart. It's that of one of the better-held molecules, so a weaker one may go sooner, and the last ones later. A method that has no value for it is given r²SCAN+rVV10's in the fates. Those and the uptakes are a freshly dosed layer's, before any co-reactant. A star marks what is bound to the surface, and ·H a molecule or ligand that has taken up a hydrogen.", "rates": {"about": "Rates are by transition-state theory, from each named method's energies on r²SCAN+rVV10's structures, with a value for each temperature. The spread is the range of the methods' logarithms. rev-vdW-DF2 and optB88-vdW are close kin, so their agreement shows little. Gases are ideal, with their translation, rigid rotation, symmetry number and spin. Calculated vibrations are r²SCAN+rVV10's harmonic ones, of the whole molecule and of the surface's light atoms that it engages. A small imaginary one counts as real, and any under 50 cm⁻¹ is raised to that. Vibrations from the clean face are r²SCAN+rVV10's harmonic ones for the same sort of state without the inhibitor, so they leave out any entropy that crowding takes. Estimated vibrations come from a rule of ours, which turns a gas's rigid motions into soft vibrations and is fitted to calculated ones, so their prefactors are only typical ones. On 919 calculated states, most of them outside that fit, it misses the free energy's thermal part by 12% on average (about 13-fold in a rate at 280 °C), and by far more with bulky ligands, so it's shifted to match a like calculated state where there is one. Every site is taken to cover 0.2 nm², to match the calculated one, to ignore its neighbours and to trap each molecule that strikes it while it's empty. Desorption follows from that by detailed balance. “At once” marks a constant over kT/h, about 10¹³ s⁻¹, where this theory fails and no spread is given. A reaction's rate is how fast an unreacted site is converted for good, if that were its only reaction. A product can fall back until its by-product leaves, or until a further step uses it up, which is assumed to take a second. Only the time that a site spends unreacted is counted, so a rate can exceed that step's. A reaction with no barrier, whose product lies below the bound molecule, is taken straight from the gas, with no wait as that molecule, so its rate is an upper limit. A layer's group that leaves as a molecule counts as lost only once it's in the gas. An H atom that splits off an arriving molecule on a metal is assumed not to return. The rate includes the wait for a molecule, so it can't exceed the collisions, and methods that all reach that limit may still differ on the barrier. Tunnelling, other conformers and a weakly bound molecule's free gliding are left out, so the spread isn't the whole error. These are single steps on an ideal face, and not rates of growth.", "celsius": [250, 400, 550], "pressures_Pa": {"precursor": 10, "inhibitor": 100}}, "surfaces": {"O-covered Mo": {"is": "Mo(110), with half a layer of O in threefold hollows (2×1)", "note": "The pattern of O is borrowed from W(110).", "work_function_eV": {"r²SCAN+rVV10": 5.17}}, "SiO₂": {"is": "amorphous SiO₂ with 4.1 OH per nm²", "note": "This is one patch of 1.5 nm² of one glass, whose sites differ from each other and from other patches'. It has strained small rings, and hollows about 5 Å deep.", "slab's_band_edges_from_the_vacuum_eV": {"r²SCAN+rVV10": {"highest_filled": -8.15, "lowest_empty": -1.93}, "HSE06-D3(BJ)": {"highest_filled": -9.09, "lowest_empty": -1.75}}}}, "precursor_on_the_clean_surfaces": {"O-covered Mo": {"cell": "1.12 nm², 72 atoms before the gas, 3×3 k-points and 540 eV", "doubts": ["Some of these results are doubtful; see the notes after them."], "whole_molecule": {"held_by": "1 bond between its Mo and the face's O and 5 bonds between its Cl and the face's Mo", "shortest_distances_Å": {"its Mo to the face's O": 1.98, "its Cl to the face's Mo": 2.51}, "its_most_stretched_bond": "Mo–Cl, by 26%", "bader_charge_of_the_bound_molecule_e": -0.74, "binding_energy_eV": {"r²SCAN+rVV10": -3.36, "rev-vdW-DF2": -2.67, "optB88-vdW": -2.77, "spread": "0.69 eV (21%)"}, "vibrations": "calculated", "desorption": {"log10_prefactor_per_second_at_400_C": 17.4, "log10_rate_constant_per_second": {"r²SCAN+rVV10": [-13.5, -6.6, -2.2], "rev-vdW-DF2": [-6.9, -1.5, 2.0], "optB88-vdW": [-7.9, -2.2, 1.4], "spread": [6.6, 5.1, 4.2]}}}, "fastest_reaction_by_r²SCAN+rVV10_at_400_C": {"equation": "MoCl₅ → MoCl₄* + Cl*", "doubts": ["Some of these results are doubtful; see the notes after them."], "sort": "scission of its Mo–Cl bond", "bader_charge_of_the_gas's_atoms_at_its_end_e": -0.71, "reaction_energy_eV": {"r²SCAN+rVV10": -4.37, "rev-vdW-DF2": -3.62, "optB88-vdW": -3.72, "spread": "0.75 eV (17%)"}, "vibrations": "calculated", "notes_on_the_results": {"doubts": ["No barrier was found on the path to its product, so its rate is an upper limit.", "Its path starts from a shallow minimum 0.86 eV above the bound molecule in r²SCAN+rVV10, so a molecule that has settled needs at least that much."]}}, "notes_on_the_results": {"doubts": ["The face has rearranged under the bound molecule, in that 2 of its Mo–O bonds parted. The binding includes that, and no barrier to it was searched for.", "The bound molecule has a bond far longer than in the gas (Mo–Cl, by 26%), so it's only loosely called whole."]}}, "SiO₂": {"cell": "1.45 nm², 101 atoms before the gas, 1×1 k-points and 540 eV", "whole_molecule": {"held_by": "1 bond between its Mo and the face's O and 1 hydrogen bond between its Cl and the face's H", "shortest_distances_Å": {"its Mo to the face's O": 2.28, "its Cl to the face's H": 2.11}, "bader_charge_of_the_bound_molecule_e": -0.04, "binding_energy_eV": {"r²SCAN+rVV10": -1.08, "rev-vdW-DF2": -0.9, "optB88-vdW": -1.18, "HSE06-D3(BJ)": -1.15, "spread": "0.28 eV (26%)"}, "vibrations": "calculated", "desorption": {"log10_prefactor_per_second_at_400_C": 17.6, "log10_rate_constant_per_second": {"r²SCAN+rVV10": [8.3, 10.4, 11.7], "rev-vdW-DF2": [10.0, 11.7, 12.8], "optB88-vdW": [7.4, 9.7, 11.1], "HSE06-D3(BJ)": [7.6, 9.9, 11.3], "spread": [2.6, 2.0, 1.7]}}}, "fastest_reaction_by_r²SCAN+rVV10_at_400_C": {"equation": "O–H* + MoCl₅ → O–MoCl₄* + HCl", "doubts": ["Some of these results are doubtful; see the notes after them."], "sort": "exchange of its Cl with the face's O–H", "lengths_at_its_top_Å": {"O–H, parting": 1.83, "H–Cl, forming": 1.31, "Mo–O, forming": 1.96}, "reaction_energy_with_the_by_product_in_the_gas_eV": {"r²SCAN+rVV10": -0.2, "rev-vdW-DF2": -0.15, "optB88-vdW": -0.4, "HSE06-D3(BJ)": -0.35, "spread": "0.25 eV (125%)"}, "the_same_with_the_product_settled_to_a_lower_form_which_the_rates_do_not_use_eV": {"r²SCAN+rVV10": -0.67, "rev-vdW-DF2": -0.5, "optB88-vdW": -0.65, "HSE06-D3(BJ)": -0.72, "spread": "0.22 eV (33%)"}, "desorption_barrier_of_the_by_product_eV": {"r²SCAN+rVV10": 0.34, "rev-vdW-DF2": 0.31, "optB88-vdW": 0.4, "HSE06-D3(BJ)": 0.37, "spread": "0.09 eV (26%)"}, "vibrations": "calculated", "log10_prefactor_per_second_at_400_C": 13.3, "notes_on_the_results": {"doubts": ["Another proposed path, which might be lower, came to nothing in DFT."]}}, "other_reactions": [{"equation": "MoCl₅ → MoCl₄* + Cl*", "no_result": "DFT followed it, but its top, its product or its rate was unsound, so its values are left out. As calculated it wasn't clearly faster than those that are given, though it might be."}]}}, "inhibitor_on_the_clean_surfaces": {"O-covered Mo": {"cell": "1.12 nm², 72 atoms before the gas, 3×3 k-points and 540 eV", "whole_molecule": {"held_by": "1 bond between its S and the face's Mo", "shortest_distances_Å": {"its S to the face's Mo": 2.59}, "bader_charge_of_the_bound_molecule_e": 0.12, "binding_energy_eV": {"r²SCAN+rVV10": -1.45, "rev-vdW-DF2": -1.29, "optB88-vdW": -1.4, "spread": "0.16 eV (11%)"}, "vibrations": "calculated", "desorption": {"log10_prefactor_per_second_at_400_C": 17.6, "log10_rate_constant_per_second": {"r²SCAN+rVV10": [4.8, 7.7, 9.5], "rev-vdW-DF2": [6.3, 8.8, 10.4], "optB88-vdW": [5.2, 8.0, 9.7], "spread": [1.5, 1.1, 0.9]}}}, "fastest_reaction_by_r²SCAN+rVV10_at_400_C": {"equation": "BuSH → SBu* + H*, by S–H scission, with the H going to the face's O", "doubts": ["Some of these results are doubtful; see the notes after them."], "sort": "scission of its S–H bond at the face's O", "lengths_at_its_top_Å": {"S–H, parting": 1.52, "H–O, forming": 1.4}, "bader_charge_of_the_gas's_atoms_at_its_end_e": 0.19, "vibrations": "calculated", "log10_prefactor_per_second_at_400_C": 13.0, "notes_on_the_results": {"doubts": ["By r²SCAN+rVV10 at 400 °C its H could return within a second, so its rate holds only if that H is carried off."]}}, "other_reactions": [{"equation": "BuSH → SBu* + H*, by S–H scission, on the face's metal atoms", "doubts": ["Some of these results are doubtful; see the notes after them."], "notes_on_the_results": {"doubts": ["Its reaction energy is that of a lower form of the product, to which no way was calculated."]}}]}, "SiO₂": {"cell": "1.45 nm², 101 atoms before the gas, 1×1 k-points and 540 eV", "whole_molecule": {"held_by": "2 hydrogen bonds between its S and the face's H", "shortest_distances_Å": {"its S to the face's H": 2.17}, "bader_charge_of_the_bound_molecule_e": 0.09, "binding_energy_eV": {"r²SCAN+rVV10": -0.94, "rev-vdW-DF2": -0.9, "optB88-vdW": -1.14, "HSE06-D3(BJ)": -1.03, "ωB97M-V": -0.94, "spread": "0.24 eV (26%)"}, "vibrations": "calculated", "desorption": {"log10_prefactor_per_second_at_400_C": 17.2, "log10_rate_constant_per_second": {"r²SCAN+rVV10": [9.5, 11.2, 12.3], "rev-vdW-DF2": [9.9, 11.6, 12.6], "optB88-vdW": [7.5, 9.7, 11.1], "HSE06-D3(BJ)": [8.6, 10.6, 11.8], "ωB97M-V": [9.5, 11.3, 12.3], "spread": [2.4, 1.9, 1.5]}}}, "fastest_reaction_by_r²SCAN+rVV10_at_400_C": {"equation": "OH* + BuSH → SBu* + H₂O", "sort": "condensation of its S–H with the face's O–H group", "lengths_at_its_top_Å": {"S–H, parting": 1.68, "Si–O, parting": 1.74, "H–O, forming": 1.16, "Si–S, forming": 2.47}, "desorption_barrier_of_the_by_product_eV": {"r²SCAN+rVV10": 0.2, "rev-vdW-DF2": 0.06, "optB88-vdW": 0.13, "HSE06-D3(BJ)": 0.06, "ωB97M-V": 0.17, "spread": "0.14 eV (70%)"}, "vibrations": "calculated", "log10_prefactor_per_second_at_400_C": 11.9}, "other_reactions": [{"equation": "BuSH → SBu* + H*, by S–H scission, opening one of the face's Si–O bonds", "notes_on_the_results": {"doubts": ["At 400 °C its product mostly falls back.", "A path with a saddle 0.12 eV lower was passed over, for its poorer product or its other stages."]}}]}}, "inhibitor_layers": {"O-covered Mo": {"form": "a layer of C₄H₉S from BuSH, held by S–Mo bonds (BuSH → C₄H₉S* + ½ H₂)", "molecules_in_the_cell": 9, "molecules_per_nm2": 5.0, "height_Å": 6.5, "bonds_to_the_face": {"S–Mo": {"for_each_molecule": 2.7, "mean_Å": 2.5}}, "share_of_the_face_hidden_from_above": 0.96, "widest_opening_from_above_Å": 1.0, "widest_opening_with_one_missing_Å": 2.4, "energy_of_adding_the_first_eV": {"r²SCAN+rVV10": -2.22, "rev-vdW-DF2": -2.04, "optB88-vdW": -2.07, "spread": "0.18 eV (8%)"}, "loss_by_heat": {"equation": "C₄H₉S* → C₄H₉* + S*", "doubts": ["Some of these results are doubtful; see the notes after them."], "reaction_energy_eV": {"r²SCAN+rVV10": 0.31, "rev-vdW-DF2": 0.38, "optB88-vdW": 0.47, "spread": "0.16 eV (52%)"}, "vibrations": "calculated and estimated", "log10_rate_of_crossing_its_top_per_molecule_per_second": {"r²SCAN+rVV10": [3.6, 5.7, 7.0], "rev-vdW-DF2": [4.2, 6.2, 7.5], "optB88-vdW": [3.7, 5.8, 7.1], "spread": [0.6, 0.5, 0.5]}, "notes_on_the_results": {"doubts": ["By r²SCAN+rVV10 at 400 °C its product mostly falls back, so its rate of crossing is an upper limit on its decomposing by this path.", "In C₄H₉S* → C₄H₉* + S* nothing was followed to the gas. Its products lie where the path ended, which may be far above their lowest places. So the molecule may decompose nearly as fast as it crosses that top.", "The layer is crowded, in that its weakest molecule gains 1.1 eV less than a lone one in r²SCAN+rVV10. Any one molecule's loss can relieve that, so a fast loss may only thin the layer."]}}}, "SiO₂": {"form": "a layer of C₄H₉S from BuSH, held by S–Si bonds, in place of some of the face's OH (BuSH + OH* → C₄H₉S* + H₂O)", "molecules_in_the_cell": 5, "molecules_per_nm2": 3.4, "height_Å": 3.5, "bonds_to_the_face": {"S–Si": {"for_each_molecule": 1.0, "mean_Å": 2.11}}, "share_of_the_face_hidden_from_above": 0.94, "widest_opening_from_above_Å": 1.6, "widest_opening_with_one_missing_Å": 2.4, "face's_protons_left_in_the_cell": {"O–H": 1}, "energy_of_adding_the_first_eV": {"r²SCAN+rVV10": 0.24, "rev-vdW-DF2": 0.19, "optB88-vdW": 0.06, "HSE06-D3(BJ)": 0.06, "ωB97M-V": 0.2, "spread": "0.18 eV (75%)"}, "notes_on_the_results": {"doubts": ["By r²SCAN+rVV10 this form wouldn't be taken up in 100 s at 100 Pa and then stay for a second, between 100 and 300 °C, so the layer may not form.", "At 200 °C, with the inhibitor at 100 Pa and what it gives off at 0.1 Pa, this layer's free energy is about 1.7 eV a cell above that of the clean face, by r²SCAN+rVV10 and a lone molecule's thermal terms. So it would fill only with more of the inhibitor, or less of that gas."]}}}, "precursor_on_a_full_layer": {"O-covered Mo": {"note": "These take the layer as given, though r²SCAN+rVV10 doesn't show it to stay at 250 or 400 or 550 °C.", "cell": "1.82 nm², with 243 atoms in the slab and its layer, 2×2 k-points and a cutoff of 540 eV", "doubts": ["Some of these results are doubtful; see the notes after them."], "whole_molecule": {"held_by": "the charge that it has traded with the surface, with no bond or hydrogen bond, going by distances", "shortest_distances_Å": {"its Mo to an inhibitor's H": 3.11}, "height_of_its_Mo_above_the_undisturbed_layer's_highest_heavy_atom_Å": 1.5, "bader_charge_of_the_bound_molecule_e": -0.7, "binding_energy_eV": {"r²SCAN+rVV10": -1.64, "rev-vdW-DF2": -1.31, "optB88-vdW": -1.56, "spread": "0.33 eV (20%)"}, "vibrations": "estimated", "desorption": {"log10_prefactor_per_second_at_400_C": 16.8, "log10_rate_constant_per_second": {"r²SCAN+rVV10": [2.4, 5.7, 7.7], "rev-vdW-DF2": [5.6, 8.1, 9.7], "optB88-vdW": [3.2, 6.2, 8.2], "spread": [3.2, 2.4, 2.0]}}}, "notes_on_the_results": {"doubts": ["The bound precursor is partly or wholly an ion, with no bond to the face or the layer. Such ions repel, so this binding holds only for about one to a cell, and doesn't show that they would fill the sites. No hybrid checked that transfer of charge, which semilocal functionals tend to overstate."]}}, "SiO₂": "It wasn't calculated, since this layer isn't shown to stay at any of these temperatures, by any of the methods."}, "precursor_on_a_layer_with_one_molecule_missing": {"O-covered Mo": {"note": "These take the layer as given, though r²SCAN+rVV10 doesn't show it to stay at 250 or 400 or 550 °C.", "cell": "1.82 nm², with 229 atoms in the slab and its layer, 2×2 k-points and a cutoff of 540 eV", "doubts": ["Some of these results are doubtful; see the notes after them."], "whole_molecule": {"held_by": "the charge that it has traded with the surface, with no bond or hydrogen bond, going by distances", "shortest_distances_Å": {"its Cl to an inhibitor's H": 2.61}, "height_of_its_Mo_above_the_undisturbed_layer's_highest_heavy_atom_Å": 0.5, "bader_charge_of_the_bound_molecule_e": -0.77, "binding_energy_eV": {"r²SCAN+rVV10": -1.68, "rev-vdW-DF2": -1.31, "optB88-vdW": -1.54, "spread": "0.37 eV (22%)"}, "vibrations": "estimated", "desorption": {"log10_prefactor_per_second_at_400_C": 16.8, "log10_rate_constant_per_second": {"r²SCAN+rVV10": [2.1, 5.4, 7.4], "rev-vdW-DF2": [5.6, 8.1, 9.7], "optB88-vdW": [3.4, 6.4, 8.3], "spread": [3.5, 2.7, 2.3]}}}, "other_reactions": [{"equation": "MoCl₅ → MoCl₄* + Cl*", "doubts": ["Some of these results are doubtful; see the notes after them."], "r²SCAN+rVV10": {"reaction_energy_eV": -1.75}, "notes_on_the_results": {"doubts": ["At 400 °C its product mostly falls back.", "Its saddle wasn't followed down to the reactants and the products.", "Its product has a MoCl₄ with no bond to the face or the layer. Whether that would stay wasn't calculated.", "The search met a form of the layer that lies 0.42 eV below the one that it was given, and its energies count from that."]}}], "notes_on_the_results": {"doubts": ["The bound precursor is partly or wholly an ion, with no bond to the face or the layer. Such ions repel, so this binding holds only for about one to a cell, and doesn't show that they would fill the sites. No hybrid checked that transfer of charge, which semilocal functionals tend to overstate.", "The search met a form of the layer that lies 0.42 eV below the one that it was given, and its energies count from that."]}}, "SiO₂": "It wasn't calculated, since this layer isn't shown to stay at any of these temperatures, by any of the methods."}, "comparison": {"about": "These are calculated steps on ideal slabs, and no forecast of whether or where a film grows, even where the methods agree. A rule that we built on such steps called 22 of 50 published cases of selective deposition rightly (44%), where always saying “no selectivity” gets 25. What follows comes from the same states as the rates above. The precursor's uptake is how often an empty site gains it for at least a second. Where the bound molecule stays that long, every collision is assumed to count, less any that a calculated saddle before that state turns back. Otherwise it's the collisions times the chance of its likeliest reaction that leaves its central atom there. It has a range where a product can fall back or carry that atom off, or where the whole molecule, if it ignored its neighbours, would fill most sites but leaves within a second, as the further step that uses that state up takes a second or no time. Where r²SCAN+rVV10 has a by-product leave within that second, its calculated exit is the further step, and gives no range. By our own criterion the inhibitor stays where a lone molecule takes the layer's form within 100 s at 100 Pa, and then can't return to the gas within a second. A form that loses an H to a metal, or an acidic one to a bare metallic nitride's N or a metal's adsorbed O (whose hop to the metal is assumed), stays instead unless it's over 0.2 eV uphill in free energy, with that H adsorbed or gone as H₂ at 0.1 Pa, and always where we lack the H's energy. The layer is then taken to be complete, unless heat removes one of its molecules, or takes one over the top of a scission on a metal (other than a β hydrogen's), within a second, which may only thin it, and the precursor then has no rate. Nor has it where a form that wouldn't last crosses such a top, or loses one of two fragments other than H, sooner than it returns to the gas. Otherwise, where no form stays the surface is taken to be clean, though a few molecules may still break there, and where only another form does, whose layer wasn't calculated, the precursor has no rate. A layer is full by our own cut-off on what a further molecule gains, and a missing molecule's site is as it was before the inhibitor came. Further bonds, cross-links and reactions of a molecule's leftover ligands are left out, and only a few sorts of loss were searched. A form that has given off a by-product is assumed not to return, though on a hydroxylated oxide it might, by taking a neighbouring OH's proton.", "the_inhibitor's_fate": {"O-covered Mo": {"r²SCAN+rVV10": ["thins or decomposes", "thins or decomposes", "thins or decomposes"], "rev-vdW-DF2": ["thins or decomposes", "thins or decomposes", "thins or decomposes"], "optB88-vdW": ["thins or decomposes", "thins or decomposes", "thins or decomposes"]}, "SiO₂": {"r²SCAN+rVV10": ["reacts too slowly to stay", "reacts too slowly to stay", "reacts too slowly to stay"], "rev-vdW-DF2": ["reacts too slowly to stay", "reacts too slowly to stay", "reacts too slowly to stay"], "optB88-vdW": ["reacts too slowly to stay", "reacts too slowly to stay", "reacts too slowly to stay"], "HSE06-D3(BJ)": ["reacts too slowly to stay", "reacts too slowly to stay", "reacts too slowly to stay"], "ωB97M-V": ["reacts too slowly to stay", "reacts too slowly to stay", "reacts too slowly to stay"]}}, "log10_of_the_precursor's_uptake_on_O-covered Mo_over_that_on_SiO₂": {"without the inhibitor": {"r²SCAN+rVV10": [1.0, 1.8, 2.2], "rev-vdW-DF2": [2.0, 2.5, 2.8], "optB88-vdW": [0.0, 0.4, 1.0], "spread": [2.0, 2.1, 1.8]}}, "at_400_C": {"the inhibitor": "By r²SCAN+rVV10, on O-covered Mo the inhibitor thins or decomposes, and on SiO₂ it reacts too slowly to stay. On O-covered Mo heat breaks up a better-held molecule of the layer in very roughly 10^-6 s (C₄H₉S* → C₄H₉* + S*, +0.3 eV), though its fragments may rejoin. What that leaves can differ from the calculated gap.", "without the inhibitor": "By r²SCAN+rVV10, on O-covered Mo the precursor binds by 3.4 eV and stays, and is assumed to be taken up at every collision, which is an upper limit, as any barrier on its way in is left out. On O-covered Mo its bound state already has a bond far longer than in the gas, and so is partly reacted. On O-covered Mo the face has to rearrange to reach its bound state. On SiO₂ the precursor is taken up by reacting (O–H* + MoCl₅ → O–MoCl₄* + HCl), at about 10^2 s⁻¹. On SiO₂ that reaction may have an easier way than the one that is given, so the rate may be too low. Its calculated uptake is at least tenfold faster on O-covered Mo by r²SCAN+rVV10 and rev-vdW-DF2, but within tenfold on the two by optB88-vdW. It's over 1 s⁻¹ on both by all 3 methods."}}, "run_times": {"about": "Measured hours of all the calculations that this pair draws on, most of which other records share. A card is a GPU.", "programs": ["dft", "dft", "PET-MAD-S 1.6.0", "dft-python", "simple-dftd3 1.7"], "r²SCAN+rVV10": {"core_hours": 2775.3}, "rev-vdW-DF2": {"core_hours": 228.41}, "optB88-vdW": {"core_hours": 261.59}, "HSE06-D3(BJ)": {"core_hours": 1.54, "card_hours": 0.15}, "ωB97M-V": {"core_hours": 0.53, "card_hours": 0.15}, "searches, and other runs": {"core_hours": 603.45, "card_hours": 0.24}}}